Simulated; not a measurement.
{"formula": "Ca2Zn5Al3", "space_group": "P-4m2", "property": "orbital make-up of the electronic states", "method": {"name": "r²SCAN, with Löwdin's projections of the states", "program": "our DFT code", "known_error": "In our tests on 61 crystals, our DFT code and VASP agreed within 0.05 eV on a centre and 1 point on a share nine times in ten, but another choice of orbitals often changes a share by 10 to 60% of itself, and typically moves a centre by 0.1 eV, or by 0.3 for an early metal's d and 0.7 for a metal's p."}, "notes": ["Our DFT code projects the states on free atoms' orbitals, made orthogonal by Löwdin's method, and our own script averages over energy, so counts and shares are approximate.", "A shell's centre is the mean energy of the middle 80% of its filled states, over all its element's atoms, and its marks are the means around their 10% and 90% points. Its count includes its share of the bonds, so a formally empty shell has one too.", "In our tests against measurement (in arXiv:1505.05245 and arXiv:2007.11150), r²SCAN put the d states of Zn and Cd 1.6 to 3.2 eV too high.", "Energies are from the Fermi level, and states are counted down to −17 eV. A shell may have gaps between its marks, so its centre is a mean and needn't be a level. Weight in a distant band can pull a mark far out, and the centre too.", "Densities of states are of both spins, and are converged to about 5%, except beside narrow peaks and in dips. Those at the Fermi level are averaged over about 0.1 eV, so beside a steep edge they take in its tail.", "The empty d shell of Ca is projected on for the shares, and not for the counts.", "The d shell of Ca is wide enough to take in part of the neighbours' states, so its weight at the Fermi level can be too high."], "caution": "Some of these results are doubtful; see the notes after them.", "values": {"filled_shells": {"Zn 3d": {"electrons_per_atom": 10.0, "centre_eV": -7.46, "lower_mark_eV": -7.9, "upper_mark_eV": -6.9}, "Al 3p": {"electrons_per_atom": 2.9, "centre_eV": -2.86, "lower_mark_eV": -6.8, "upper_mark_eV": -0.6}}, "states_at_the_fermi_level_per_eV_per_atom": 0.39, "mean_states_per_eV_per_atom_in_ranges_from_the_fermi_level": {"−1.5 to 0 eV": 0.4, "−0.3 to 0 eV": 0.43, "0 to 0.3 eV": 0.38, "0 to 1.5 eV": 0.29}, "shares_at_the_fermi_level_percent": {"Al 3p": 29, "Ca 3d": 26, "Zn 3d": 1, "the rest": 43}, "states_at_the_fermi_level_per_eV_per_atom_of_its_element": {"Ca 3d": 0.52, "Zn 3d": 0.01, "Al 3p": 0.39}}, "structure": {"cell": {"a": 4.223, "c": 10.811}, "sites": [["Ca", "2g", 0, 0.5, 0.2403], ["Zn", "1a", 0, 0, 0], ["Zn", "1b", 0.5, 0.5, 0], ["Zn", "1c", 0.5, 0.5, 0.5], ["Zn", "2g", 0, 0.5, 0.8735], ["Al", "1d", 0, 0, 0.5], ["Al", "2g", 0, 0.5, 0.6436]], "relaxed_in": "r²SCAN", "starting_structure": "a calculated one from the Alexandria database"}, "ground_state": {"method": "r²SCAN", "program": "our DFT code", "energy_above_hull_meV_per_atom": 76, "magnetic_order": "none"}, "notes_on_the_results": {"notes": ["Within 1.5 eV of the Fermi level the density of states, per eV and atom and averaged over about 0.1 eV, is highest (0.47) at −0.50 eV. It stays above half of that from −2.93 to +0.93 eV, which reaches beyond those 1.5 eV. Within 1.5 eV of the Fermi level it is lowest (0.21) at +1.00 eV.", "The rest of the states lies in shells that aren't named, such as most elements' outer s, or in no orbital, as between the atoms. At the Fermi level it is so large that the named shells are a poor description. Most metals' empty p shells aren't projected on, so their neighbours' counts and shares take in part of that weight."]}, "run_times": {"this_property": ["Our DFT code, r²SCAN single point with density of states, 2 runs (10 atoms, 324 k-points, 1,536-point k-mesh for the density of states): 31 to 32 s each on 16 vCPUs (Intel Xeon).", "Of these, the runs added for the analysis of the shells (methods run: r²SCAN) used 8.3 vCPU-minutes.", "Of these, the runs added for the analysis of the Fermi level (methods run: r²SCAN) used 8.5 vCPU-minutes.", "A calculation may also rest on runs that weren't added for it."]}}